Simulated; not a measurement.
{"formula": "Sc3AuGa2", "space_group": "P4/mmm", "property": "optical response and colour of a metal", "method": {"name": "r²SCAN", "program": "dft", "known_error": "In our tests on 21 metals, its reflectance near 633 nm missed the measured one by 4 percentage points in the median, but by 19 to 28 in copper, TiN and AuAl₂, and in an earlier test by 38 in VN."}, "notes": ["The spectrum is that of independent particles, without local fields or spin–orbit coupling. The free electrons' damping isn't calculated, but taken as 0.1 eV. The transitions between bands are smeared by 0.1 eV, and their lifetimes, which would smooth peaks and dips, are left out.", "A reflectance is a flat surface's at normal incidence, and the colour is that of its mirror reflection in daylight. They and ε are means over polarisations. The film is free-standing and has that mean ε, and the sunlight is AM1.5G. The sphere is far smaller than the wavelength, and a value for a range is a mean over photon energy.", "The lowest plasmon is taken as the first energy at which ε₁ rises through zero with an ε₂ under 2, or under 5 if that zero is sharp. The strongest peak of energy loss can lie far higher. Over 8 eV ε₁ often grazes zero, so the plasmon can be many eV wide, and another zero could have counted. Its energy hasn't been tested against measurement."], "values": {"unscreened_plasma_energy_of_free_electrons_eV": 3.44, "least_unscreened_plasma_energy_over_polarisations_eV": 2.76, "polarisation_of_plasmon_and_onset": "across c", "lowest_plasmon_eV": 13.46, "interband_onset_eV": null, "reflectance_percent": {"450 nm": 50, "550 nm": 55, "633 nm": 57, "650 nm": 58}, "permittivity_at_633_nm": {"ε1": -2.8, "ε2": 22}, "interband_ε2": {"0.5 eV": 39, "0.75 eV": 44, "1 eV": 39, "1.25 eV": 32, "1.5 eV": 28, "2 eV": 21, "3 eV": 13, "5 eV": 8.6}, "plasmonic_quality_−ε1/ε2_at_633_nm": 0.13, "colour_CIELAB": {"L*": 79, "a*": 1, "b*": 5, "C*": 5}, "sunlight_absorbed_by_an_opaque_piece_percent": 42, "daylight_through_a_10_nm_film_percent": 25, "width_of_hyperbolic_range_eV": 0.0, "absorption_of_a_small_sphere_in_water_um2_per_um3": {"400 to 700 nm": 17, "700 to 1350 nm": 4.8}, "mean_interband_ε2_from_800_to_2500_nm": 37}, "structure": {"cell": {"a": 3.389, "c": 9.904}, "sites": [["Sc", "1a", 0, 0, 0], ["Sc", "2g", 0, 0, 0.3314], ["Au", "1d", 0.5, 0.5, 0.5], ["Ga", "2h", 0.5, 0.5, 0.1643]], "relaxed_in": "r²SCAN", "starting_structure": "a calculated one from the Alexandria database"}, "ground_state": {"method": "r²SCAN", "program": "dft", "energy_above_hull_meV_per_atom": 36, "magnetic_order": "none"}, "notes_on_the_results": {"notes": ["The free electrons' plasma energy is 3.44 eV (3.7 across c and 2.8 along c). The plasmon is given for light polarised across c, where the crystal conducts best. That polarisation's ε₁ first rises through zero at 0.62 eV, but with an ε₂ of 39 that is too damped to count as a plasmon. The lowest zero that is sharp, or has little loss, is the plasmon at 13.46 eV.", "Up to 8 eV, the mean ε₂ of the transitions between bands has local peaks of 45 at 0.8 eV and 12 at 5.6 eV. For light polarised across c, the ε₂ of the transitions between bands is already over 1 at 0.3 eV, the lowest energy that is looked at, so no onset is given. A clear window, in which it stays under 1 just above the plasmon, is looked for only where the plasmon lies under 5 eV.", "At 633 nm, depending on the polarisation, it reflects 56% across c and 61% along c, a contrast of 5 points.", "The absorption of a small sphere of it in water has no strong, clear peak between 0.5 and 5 eV, but rises to 49 μm² per μm³ by 5 eV. The sphere's plasmon needs ε₁ near −3.5 and a small ε₂.", "From 0.33 eV to 0.62 eV, ε₁ is negative for one polarisation and positive for another, and that is the widest of several such stretches. But to count as hyperbolic it has to be larger in size than ε₂ in both, and no such range is 0.05 eV wide. Within that stretch it comes nearest at 0.49 eV, where ε is −20 + 44i across c and 26 + 58i along c."]}, "run_times": {"this_property": ["r²SCAN single point with independent-particle optics (6 atoms, 486 k-points, 91 bands, k·p interpolation between the k-points): 60 s on 4 vCPUs (AMD EPYC)."]}}